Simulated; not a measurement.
{"formula": "Y2MoCrC3", "space_group": "Cm", "property": "Bader charges", "method": {"name": "r²SCAN, with Bader's analysis of the density", "program": "our DFT code", "known_error": "In our tests on over 100 crystals, our DFT code's and VASP's mean charges of an element differed by 0.01 e in the median, and by about 0.3 e at most, in perchlorates, where our DFT code's match a calculation with all the electrons."}, "notes": ["Sites are numbered by element in the order of the structure's list, and are given only where an element's atoms differ by 0.05 e or more.", "A Bader charge is not an oxidation state: in a salt it's usually smaller, and in an alloy it also counts how the atoms share the space.", "Our own script averages the atoms' charges, and gives any maximum of the density on a bond between two like atoms of a non-metal or metalloid to those atoms.", "Electrons between the atoms, as in an electride, count as an atom's unless the density has a maximum there.", "The remaining notes are on the crystal's structure and ground state.", "r²SCAN puts the magnetic metals Cr, Fe and Co too low in energy beside many of their compounds, so one that has been made can seem unstable, most of all where that element is among its competing phases.", "r²SCAN can give a metal moments that are too large, or that the real one lacks, and can choose the wrong order."], "values": {"mean_charges_e": {"Y": 1.73, "Mo": 0.82, "Cr": 1.01, "C": -1.76}, "charges_of_unlike_sites_e": {"C1": -1.73, "C2": -1.81, "C3": -1.75}, "mean_basin_volumes_Å3": {"Y": 14.7, "Mo": 16.7, "Cr": 10.9, "C": 14.3}}, "structure": {"cell": {"a": 10.887, "b": 3.409, "c": 5.61, "beta": 106.44}, "sites": [["Y", "2a", 0, 0, 0], ["Y", "2a", 0.2163, 0, 0.6375], ["Mo", "2a", 0.4531, 0, 0.4383], ["Cr", "2a", 0.7615, 0, 0.205], ["C", "2a", 0.3171, 0, 0.0879], ["C", "2a", 0.6101, 0, 0.3141], ["C", "2a", 0.8793, 0, 0.5555]], "relaxed_in": "r²SCAN", "starting_structure": "a calculated one from the Open Quantum Materials Database"}, "ground_state": {"method": "r²SCAN", "program": "our DFT code", "energy_above_hull_meV_per_atom": 30, "magnetic_order": "ferromagnetic"}, "run_times": {"this_property": ["Our DFT code, r²SCAN single point with Bader charges (7 atoms, 972 k-points, spin-polarised): 78 s on 16 vCPUs (AMD EPYC)."]}}